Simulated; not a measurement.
{"material": "Fm-3m Ac(111) on P-3m1 Co₂AlSi₂(0001)", "family": "joints between two conductors", "design": {"substrate": "Co2AlSi2", "film": "Ac", "fit": 1}, "method": "One abrupt interface between two stoichiometric slabs in vacuum, at 0 K, with the film strained to the substrate. Indices are on the axes of each space group's standard setting. Each crystal was relaxed beforehand in r²SCAN+rVV10 in VASP. The learned potential PET-MAD ranked its faces and endings, and with D3 chose the arrangement, and but for magnetic metals and some other magnets set the film's thinning and inner displacements and each slab's far face, which DFT holds as they are. r²SCAN+rVV10 in our DFT code (PAW, 480 eV, dipole correction) relaxed up to 6 Å on each side of the interface, and the same atoms of each slab alone, for up to three pairs of endings. The values are those of the pair with the highest work of separation less the cost of its two cuts, which is the potential's less what the bare slabs gain in DFT.", "check_against_measurements": {"summary": "The works were compared with published values for 30 pairs. The 6 pairs of solid elements, whose values rest on estimated surface energies, were 0.27 J/m² off (root mean square), but the 24 of a metal on a carbide, nitride or boride, mostly measured as liquid drops and then raised by 28% (the median by which the solid metals' calculated surface energies exceed their liquids' measured surface tensions), were 1.3 J/m² too high on average, and their differences hardly beat predicting none (1.15 against 1.26 J/m²). The work functions of 41 faces, nearly all of elements, were 0.31 eV off, and 0.11 eV too low on average. Works between other compounds, and the distance, are unchecked. About a fifth of the library was added after this comparison: most of its magnets, ordered alloys and semimetals, every crystal of over 24 atoms, and those with Pr, Nd or a noble gas.", "properties": {"work of separation": {"bar": "missed, with an error in a change of 1.18 J/m², against a bar of 0.45 and 1.44 for predicting no change", "least_change_taken_as_resolved": "1.45 J/m²"}, "contact potential": {"bar": "missed, with an error in a change of 0.41 eV, against a bar of 0.30 and 0.82 for predicting no change", "least_change_taken_as_resolved": "0.45 eV"}}}, "warnings": ["Nothing tests how far the two crystals would react in time, or whether this interface could be grown. Other faces, endings or oxygen contents can give very different values."], "caution": "Some of these results are doubtful; see the notes after them.", "substrate": {"formula": "Co2AlSi2", "space_group": "P-3m1", "lattice_lengths_A": [3.884, 3.884, 4.58], "face": "(0001)", "cells_in_the_ending": 1, "outer_planes_before_relaxing": "Si, Co at 0.9 Å, Al at 1.6 Å, Co at 2.3 Å", "on_the_relaxed_bare_face": "each element's outermost atom lies at a depth of 0.0 Å for Si, 0.8 Å for Co and 1.4 Å for Al", "bare_work_function_eV": 5.12}, "film": {"formula": "Ac", "space_group": "Fm-3m", "lattice_lengths_A": [5.657, 5.657, 5.657], "face": "(111)", "cells_in_the_ending": 1, "outer_planes_before_relaxing": "Ac, Ac at 3.3 Å", "note": "The lattice lengths are the unstrained crystal's, and the bare levels the strained film's.", "bare_work_function_eV": 3.14}, "fit": "1 cell of Ac(111) on 1 of Co₂AlSi₂(0001), with [1-10] along [11-20], in 13.1 Å² and 19 atoms; the film is strained by −2.9% and −2.9% in the plane and +1.5% along its normal", "values": {"work_of_separation_J_per_m2": 3.46, "shortest_distance_across_A": 3.04, "contact_potential_eV": -1.98}, "standard_errors": {}, "definitions": {"work_of_separation_J_per_m2": "The energy to part the interface into two relaxed slabs, with the film still strained.", "shortest_distance_across_A": "The shortest distance between an atom of the substrate and one of the film.", "contact_potential_eV": "The film's work function less the substrate's, on the bare faces that join."}, "search": ["the learned potential PET-MAD, with D3's dispersion, relaxed 32 placings, and has a work of separation of 3.79 J/m² for this one", "Co₂AlSi₂ ends, before relaxing and in one cell of its face, in Si, Co at 0.9 Å, Al at 1.6 Å, Co at 2.3 Å"], "other_endings": [], "bonding": "shortest distance across 3.04 Å (Ac–Si, the film's atom first); contacts within 1.17 times their covalent radii and 0.7 Å of both atoms' shortest: Ac–Si 23.0 per nm² at 3.04–3.07 Å, Ac–Al 7.7 per nm² at 3.57 Å, Ac–Co 23.0 per nm² at 3.58–3.60 Å", "structure": {"cell_A": [[3.884, 0.0, 0.0], [-1.942, 3.364, 0.0], [0.0, 0.0, 38.4]], "symbols": "Si Co Al Co Si Si Co Al Co Si Si Co Al Co Si Ac Ac Ac Ac", "substrate_atoms": 15, "positions_from_the_learned_potential_A": [[0.0, 2.25, 7.26], [1.94, 1.13, 8.0], [0.0, 0.01, 8.67], [0.0, 2.25, 9.55], [1.94, 1.13, 10.34], [-0.0, 2.24, 11.77], [1.94, 1.12, 12.61], [0.0, 0.0, 13.35], [0.0, 2.24, 14.09], [1.94, 1.12, 14.93], [0.0, 2.24, 16.34], [1.95, 1.12, 17.16], [-1.94, 3.36, 17.93], [0.0, 2.24, 18.68], [1.95, 1.12, 19.41], [1.01, 2.82, 31.14], [1.03, 0.56, 28.01], [-0.95, 1.67, 24.84], [0.01, 0.0, 21.53]], "relaxed_positions_A": [[0.0, 2.25, 7.26], [1.94, 1.13, 8.0], [0.0, 0.01, 8.67], [0.0, 2.25, 9.55], [1.94, 1.13, 10.34], [-0.0, 2.24, 11.77], [1.94, 1.12, 12.61], [0.0, 0.0, 13.35], [0.0, 2.24, 14.09], [1.95, 1.12, 14.94], [0.02, 2.25, 16.35], [1.96, 1.13, 17.17], [-1.92, 3.38, 17.95], [0.02, 2.26, 18.72], [1.97, 1.14, 19.44], [0.9, 2.76, 31.52], [0.92, 0.51, 28.4], [-1.1, 1.57, 25.18], [0.04, 0.02, 21.52]], "largest_force_eV_per_A": 0.028}, "notes_on_the_results": {"warnings": ["The joined cell has rearranged, moving an atom of Ac in Ac by 1.3 Å, and another search could end elsewhere."]}, "run_times": ["structure search with the learned potential PET-MAD and D3 (19 atoms): 74 s on 16 vCPUs (AMD EPYC).", "r²SCAN+rVV10 relaxation of a slab in our DFT code, 2 runs (4 to 19 atoms): 64 to 288 s each on 16 vCPUs (Intel Xeon).", "r²SCAN+rVV10 single point of a slab in our DFT code, 2 runs (4 to 19 atoms): 20 to 85 s each on 16 vCPUs (Intel Xeon).", "r²SCAN+rVV10 relaxation of a slab in our DFT code (15 atoms): 30 s on 16 vCPUs (Intel Xeon).", "r²SCAN+rVV10 single point of a slab in our DFT code (15 atoms): 16 s on 16 vCPUs (Intel Xeon)."]}